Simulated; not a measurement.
{"formula": "MgPdSn", "space_group": "Pnma", "property": "orbital make-up of the electronic states", "method": {"name": "r²SCAN, with Löwdin's projections of the states", "program": "our DFT code", "known_error": "In our tests on 61 crystals, our DFT code and VASP agreed within 0.05 eV on a centre and 1 point on a share nine times in ten, but another choice of orbitals often changes a share by 10 to 60% of itself, and typically moves a centre by 0.1 eV, or by 0.3 for an early metal's d and 0.7 for a metal's p."}, "notes": ["Our DFT code projects the states on free atoms' orbitals, made orthogonal by Löwdin's method, and our own script averages over energy, so counts and shares are approximate.", "A shell's centre is the mean energy of the middle 80% of its filled states, over all its element's atoms, and its marks are the means around their 10% and 90% points. Its count includes its share of the bonds, so a formally empty shell has one too.", "Energies are from the Fermi level, and states are counted down to −12 eV, or −17 for Sn 5s and Sn 5p. A shell may have gaps between its marks, so its centre is a mean and needn't be a level. Weight in a distant band can pull a mark far out, and the centre too.", "Densities of states are of both spins, and are converged to about 5%, except beside narrow peaks and in dips. Those at the Fermi level are averaged over about 0.1 eV, so beside a steep edge they take in its tail.", "The rest of the states lies in shells that aren't named, such as most elements' outer s, or in no orbital, as between the atoms. Most metals' empty p shells aren't projected on, so their neighbours' counts and shares take in part of that weight.", "These states are calculated without spin–orbit coupling, which would split Sn 5p."], "values": {"filled_shells": {"Pd 4d": {"electrons_per_atom": 9.4, "centre_eV": -3.61, "lower_mark_eV": -4.9, "upper_mark_eV": -2.2}, "Sn 5s": {"electrons_per_atom": 1.6, "centre_eV": -7.79, "lower_mark_eV": -9.4, "upper_mark_eV": -2.2}, "Sn 5p": {"electrons_per_atom": 3.3, "centre_eV": -3.13, "lower_mark_eV": -5.4, "upper_mark_eV": -0.6}}, "states_at_the_fermi_level_per_eV_per_atom": 0.28, "mean_states_per_eV_per_atom_in_ranges_from_the_fermi_level": {"−1.5 to 0 eV": 0.39, "−0.3 to 0 eV": 0.3, "0 to 0.3 eV": 0.32, "0 to 1.5 eV": 0.34}, "shares_at_the_fermi_level_percent": {"Sn 5p": 54, "Pd 4d": 21, "Sn 5s": 6, "the rest": 20}, "states_at_the_fermi_level_per_eV_per_atom_of_its_element": {"Pd 4d": 0.17, "Sn 5s": 0.051, "Sn 5p": 0.45}}, "structure": {"cell": {"a": 6.998, "b": 4.651, "c": 7.434}, "sites": [["Mg", "4c", 0.0248, 0.25, 0.2086], ["Pd", "4c", 0.347, 0.25, 0.958], ["Sn", "4c", 0.2247, 0.25, 0.616]], "relaxed_in": "r²SCAN", "starting_structure": "a calculated one from the Alexandria database"}, "ground_state": {"method": "r²SCAN", "program": "our DFT code", "energy_above_hull_meV_per_atom": 88, "magnetic_order": "none"}, "notes_on_the_results": {"notes": ["Within 1.5 eV of the Fermi level the density of states, per eV and atom and averaged over about 0.1 eV, is highest (0.49) at −1.15 eV. Within 1.5 eV of the Fermi level it is lowest (0.28) at the Fermi level.", "The remaining notes are on the crystal's structure and ground state.", "The crystal lies 88 meV per atom above another structure of this formula, one from OQMD in space group F-43m."]}, "run_times": {"this_property": ["Our DFT code, r²SCAN single point with density of states (12 atoms, 200 k-points, 1,260-point k-mesh for the density of states): 33 s on 16 vCPUs (Intel Xeon)."]}}